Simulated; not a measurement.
{"material": "amorphous Hf₅₃Zr₄₇ oxynitride with 13% N", "nominal_atomic_percent": {"Hf": 18.42, "N": 8.48, "O": 56.77, "Zr": 16.33}, "how_its_cells_were_made": "The learned potential PET-MAD-S 1.6 cooled 6 melts of about 99 atoms (starting temperature 4300 to 4500 K) at 95 to 290 K/ps, with its pressure corrected to DFT's, to 45% of their starting temperature, and then to 300 K in a few ps. VASP, in r²SCAN+rVV10 without spin, then relaxed each glass's atoms and volume at 0 K. Springs kept the hot anions from pairing. So fast a quench leaves more disorder than a real glass has, and the composition may really crystallise or unmix.", "cell": "Number 3 of 6. One cell's values scatter about the glass's.", "atoms_in_the_cell": {"Hf": 18, "N": 8, "O": 56, "Zr": 16}, "structure": {"method": "A learned potential's quench, last relaxed in r²SCAN+rVV10 by our DFT code.", "cubic_cell_side_angstrom": 10.75, "positions_angstrom": {"Hf": [[2.82, 0.88, 1.03], [9.9, 6.62, 8.65], [1.49, 4.58, 8.02], [10.69, 3.06, 1.88], [4.83, 8.02, 6.36], [4.25, 4.7, 6.17], [9.29, 3.19, 7.08], [3.14, 8.62, 0.82], [4.85, 6.03, 1.33], [8.98, 9.23, 6.91], [4.72, 3.01, 9.17], [3.09, 7.41, 3.78], [7.52, 4.62, 3.63], [1.02, 6.05, 0.58], [7.74, 8.38, 4.1], [7.19, 5.81, 6.73], [8.56, 6.96, 1.19], [0.48, 9.36, 9.84]], "N": [[1.4, 4.32, 1.47], [8.24, 7.43, 7.67], [4.52, 7.97, 2.28], [9.65, 10.63, 10.42], [5.37, 0.8, 4.53], [8.07, 4.5, 8.06], [4.33, 10.3, 0.43], [5.27, 6.2, 7.5]], "O": [[3.62, 3.27, 4.68], [1.93, 0.72, 5.37], [2.76, 8.72, 9.54], [1.55, 8.75, 4.67], [10.49, 10.46, 6.08], [0.13, 3.04, 5.66], [5.33, 7.09, 10.31], [9.67, 4.07, 3.35], [4.57, 2.79, 7.11], [10.33, 5.04, 10.03], [6.19, 4.6, 5.29], [1.07, 1.81, 0.55], [1.69, 7.78, 2.07], [1.14, 6.26, 4.17], [4.23, 8.99, 4.69], [7.65, 8.7, 0.39], [7.16, 0.91, 0.85], [9.48, 7.96, 5.02], [8.68, 5.08, 5.37], [5.67, 0.97, 8.77], [7.8, 9.88, 8.46], [2.16, 4.76, 6.22], [7.51, 6.66, 2.96], [6.62, 7.5, 5.45], [7.75, 4.81, 1.24], [5.24, 8.82, 8.31], [1.56, 9.98, 0.66], [3.51, 10.61, 7.08], [7.79, 9.97, 5.47], [1.28, 2.34, 3.26], [3.47, 4.61, 8.56], [3.38, 1.72, 9.78], [7.03, 10.01, 2.99], [0.36, 2.96, 8.22], [7.26, 2.64, 3.08], [10.75, 8.49, 7.91], [10.36, 7.64, 10.5], [6.68, 2.89, 10.06], [4.07, 6.44, 5.17], [8.88, 1.84, 8.52], [8.12, 6.38, 10.01], [10.52, 5.35, 7.11], [1.11, 0.11, 8.61], [9.54, 0.77, 3.1], [4.14, 2.29, 1.85], [1.49, 6.31, 9.06], [9.42, 2.7, 0.27], [8.59, 1.93, 5.66], [3.01, 10.64, 2.76], [10.27, 6.38, 2.01], [4.82, 4.24, 0.17], [2.92, 7.93, 7.12], [9.23, 8.67, 2.46], [3.37, 5.63, 2.72], [5.64, 4.56, 2.6], [3.06, 6.53, 0.26]], "Zr": [[0.14, 7.9, 3.46], [0.07, 1.27, 4.73], [8.37, 4.24, 10.1], [10.73, 4.93, 5.0], [1.69, 9.68, 6.55], [6.93, 8.05, 9.3], [2.96, 3.68, 2.82], [4.09, 10.48, 9.09], [7.51, 0.85, 9.57], [4.85, 10.03, 3.02], [10.74, 1.56, 9.66], [6.08, 2.96, 1.38], [3.87, 1.44, 5.68], [3.65, 6.86, 8.91], [8.65, 10.42, 1.47], [7.37, 0.97, 4.36]]}}, "density": {"method": "The volume that VASP's r²SCAN+rVV10 gave after the learned potential's quench.", "known_error": "It was 4% from the measured density (root mean square) in 45 oxide glasses and dense films.", "g_per_cm3": 7.59}, "thermal_conductivity": {"method": "Calculated by the harmonic theory of Allen and Feldman, in r²SCAN+rVV10 without spin, by our plane-wave PAW DFT code. That relaxed the cell's atoms again at its volume, to 0.003 eV/Å, and found its force constants by perturbation theory, at 500 eV and Γ. They were interpolated to 4×4×4 wavevectors, with the long-ranged forces of the Born charges. A mode's diffusivity sums its couplings to the others by the heat flux, and we gave that sum's delta function a Gaussian's standard deviation of 1.1 meV, which is four spacings of the lower half of the modes. The modes have Bose–Einstein statistics, and the structure is frozen at every temperature. Anharmonicity, the long free paths of sound waves, any electrons' heat and a film's interfaces are left out.", "known_error": "It usually reads low, and it failed its check on films. For about 55 bulk oxide glasses at room temperature, it gave a median 0.8 of the measured value, and 0.65 to 1.1 for eight in ten. About a quarter of those were measured as diffusivities, which we multiplied by our own heat capacities. For 19 oxide and nitride films the median was 0.8 too, but that range was 0.5 to 1.6, and it predicted the changes between one laboratory's films no better than assuming none. In–Zn and In–Ga–Zn oxides read 0.45 to 0.75, and no oxide of Hf or Zr could be checked. Other temperatures are nearly unchecked, and the cold values can be much lower still, as Si₃N₄'s was at 100 K.", "at_300_k_w_per_m_k": 0.916, "along_x_y_and_z_at_300_k_w_per_m_k": [0.867, 0.913, 0.969], "by_temperature_w_per_m_k": {"100 K": 0.448, "150 K": 0.626, "200 K": 0.757, "250 K": 0.85, "300 K": 0.916, "400 K": 0.999, "500 K": 1.04, "600 K": 1.07}}, "dielectric_response": {"method": "Perturbation theory in r²SCAN+rVV10 by our DFT code, on a shifted 2×2×2 mesh, with the ions' part from the harmonic modes at Γ. One soft mode can dominate that part in a cell.", "known_error": "These weren't themselves checked against measurements. In 356 oxide cells both constants were a median 2% above those of a method in VASP, whose static constant erred by about 25% against measured oxides. That one was 1.6 to 1.8 times too high for five of nine films with much La or Zr, and only 0.4 to 0.6 of the four highest measured constants, those of Nb₂O₅, SrTa₂O₆, LaLuO₃ and a bismuth borate.", "electronic_dielectric_constant": 4.98, "static_dielectric_constant": 28.1, "mean_born_charges_e": {"Hf": 4.95, "N": -3.24, "O": -2.63, "Zr": 5.25}}, "notes_on_the_results": {"remarks": ["1 of the 6 melts showed Bragg peaks at first, and ended amorphous only when cooled again, faster."]}, "run_times": ["r²SCAN+rVV10 relaxation, perturbation theory with a field and Allen–Feldman sums in our DFT code (98 atoms): 727 s on 16 vCPUs (AMD EPYC)."]}